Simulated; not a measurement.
{"formula": "LaRhIrO6", "space_group": "P-31c", "property": "orbital make-up of the electronic states", "method": {"name": "r²SCAN, with Löwdin's projections of the states", "program": "our DFT code", "known_error": "In our tests on 61 crystals, our DFT code and VASP agreed within 0.05 eV on a centre and 1 point on a share nine times in ten, but another choice of orbitals often changes a share by 10 to 60% of itself, and typically moves a centre by 0.1 eV, or by 0.3 for an early metal's d and 0.7 for a metal's p."}, "notes": ["Our DFT code projects the states on free atoms' orbitals, made orthogonal by Löwdin's method, and our own script averages over energy, so counts and shares are approximate.", "A shell's centre is the mean energy of the middle 80% of its filled states, over all its element's atoms, and its marks are the means around their 10% and 90% points. Its count includes its share of the bonds, so a formally empty shell has one too.", "What a shell has below the lowest energy that is counted, as in the 2s bands of N, O and F, is left out, so its count can be short.", "Energies are from the valence-band top, and states are counted down to −12 eV. A shell may have gaps between its marks, so its centre is a mean and needn't be a level. Weight in a distant band can pull a mark far out, and the centre too.", "The shares of the highest filled and the lowest empty state are means over any states that are degenerate with them. Those within 0.3 eV can differ, since a flatter band nearby can outweigh that state.", "The rest of the states lies in shells that aren't named, such as most elements' outer s, or in no orbital, as between the atoms. Most metals' empty p shells aren't projected on, so their neighbours' counts and shares take in part of that weight.", "The d shell of La is wide enough to take in part of the neighbours' states, so its weight in the filled states can be too high.", "The f shell of La is empty in the free atom, so its count is mixed in from other states, and its weight in the filled states depends much on the projection.", "These states are calculated without spin–orbit coupling, which would split Ir 5d.", "The remaining notes are on the crystal's structure and ground state.", "The magnetic orders were compared without spin–orbit coupling, which is strong on Rh and Ir, and can change which is lowest.", "r²SCAN can choose the wrong magnetic order, or give one to a crystal that really has none."], "caution": "The crystal's structure or ground state is in some doubt; see the notes after the results.", "structure": {"cell": {"a": 5.223, "c": 10.284}, "sites": [["La", "2b", 0, 0, 0], ["Rh", "2c", "1/3", "2/3", 0.25], ["Ir", "2d", "2/3", "1/3", 0.25], ["O", "12i", 0.007, 0.3706, 0.6461]], "relaxed_in": "r²SCAN", "starting_structure": "a calculated one from the Alexandria database"}, "values": {"filled_shells": {"La 5d": {"electrons_per_atom": 1.0, "centre_eV": -4.14, "lower_mark_eV": -6.8, "upper_mark_eV": -0.9}, "La 4f": {"electrons_per_atom": 0.2, "centre_eV": -2.8, "lower_mark_eV": -5.7, "upper_mark_eV": -0.3}, "Rh 4d": {"electrons_per_atom": 7.0, "centre_eV": -2.84, "lower_mark_eV": -6.5, "upper_mark_eV": -0.2}, "Ir 5d": {"electrons_per_atom": 6.3, "centre_eV": -4.56, "lower_mark_eV": -7.0, "upper_mark_eV": -0.5}, "O 2p": {"electrons_per_atom": 4.8, "centre_eV": -3.88, "lower_mark_eV": -6.6, "upper_mark_eV": -1.2}}, "shares_within_0.3_eV_of_the_valence_band_top_percent": {"O 2p": 42, "Rh 4d": 38, "Ir 5d": 15, "La 5d": 2, "La 4f": 1, "the rest": 2}, "shares_within_0.3_eV_of_the_conduction_band_bottom_percent": {"O 2p": 40, "Ir 5d": 39, "Rh 4d": 14, "La 5d": 3, "La 4f": 1, "the rest": 2}, "shares_of_the_highest_filled_state_percent": {"O 2p": 47, "Rh 4d": 39, "Ir 5d": 9, "La 4f": 2, "La 5d": 1, "the rest": 2}, "shares_of_the_lowest_empty_state_percent": {"Ir 5d": 38, "O 2p": 34, "Rh 4d": 16, "La 5d": 6, "La 4f": 1, "the rest": 5}}, "ground_state": {"method": "r²SCAN", "program": "our DFT code", "energy_above_hull_meV_per_atom": 47, "magnetic_order": "antiferromagnetic"}, "notes_on_the_results": {"notes": ["The remaining notes are on the crystal's structure and ground state.", "Without a U, the gap in r²SCAN of a compound with moments on an open d shell can be several times too narrow."]}, "run_times": {"this_property": ["Our DFT code, r²SCAN single point with density of states (18 atoms, 147 k-points, 864-point k-mesh for the density of states, spin-polarised): 68 s on 16 vCPUs (AMD EPYC)."]}}